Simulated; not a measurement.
{"formula": "Sc2TiVO6", "space_group": "R3", "property": "band gap", "method": {"name": "HSE06, without phonons or spin–orbit coupling", "program": "dft", "known_error": "In our tests on seven magnetic oxides of Ti or V, HSE06's gap was 0.9 to 2.2 eV wider than the measured one."}, "notes": ["Whether the gap is direct is judged in the zone of the magnetic cell, which is twice as large as the crystal's primitive cell and folds its bands.", "HSE06 can hold up moments and open a false gap in a compound that is really a metal, as many with one d electron or a mixed valence are.", "The remaining notes are on the crystal's structure and ground state.", "r²SCAN+U can choose the wrong magnetic order, or give one to a crystal that really has none."], "structure": {"cell": {"a": 5.223, "c": 14.041}, "sites": [["Sc", "3a", 0, 0, 0], ["Sc", "3a", 0, 0, 0.4963], ["Ti", "3a", 0, 0, 0.2061], ["V", "3a", 0, 0, 0.7032], ["O", "9b", 0.0361, 0.3413, 0.2702], ["O", "9b", 0.0448, 0.6725, 0.7746]], "relaxed_in": "r²SCAN+U (U = 1.4 eV on Ti and 1 eV on V)", "starting_structure": "a calculated one from the Alexandria database"}, "values": {"band_gap_eV": 1.92, "gap_type": "indirect", "least_direct_gap_eV": 1.99, "sizes_of_the_largest_moments_within_atomic_spheres_μB": {"V": 2.11}}, "ground_state": {"method": "r²SCAN+U", "program": "dft", "energy_above_hull_meV_per_atom": 31, "band_gap_eV": 1.19, "magnetic_order": "antiferromagnetic"}, "run_times": {"this_property": ["HSE06 single point with band energies (20 atoms, 32 k-points, bands at 4 k-points, spin-polarised): 70 s on 16 vCPUs (AMD EPYC)."]}}